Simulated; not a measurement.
{"formula": "RbKCrS3", "space_group": "C2/c", "property": "Bader charges", "method": {"name": "r²SCAN+rVV10, with Bader's analysis of the density", "program": "our DFT code", "known_error": "In our tests on over 100 crystals, our DFT code's and VASP's mean charges of an element differed by 0.01 e in the median, and by about 0.3 e at most, in perchlorates, where our DFT code's match a calculation with all the electrons."}, "notes": ["Sites are numbered by element in the order of the structure's list, and are given only where an element's atoms differ by 0.05 e or more.", "A Bader charge is not an oxidation state: in a salt it's usually smaller, and in an alloy it also counts how the atoms share the space.", "Our own script averages the atoms' charges, and gives any maximum of the density on a bond between two like atoms of a non-metal or metalloid to those atoms.", "The remaining notes are on the crystal's structure and ground state.", "Without a U, the gap in r²SCAN+rVV10 of a compound with moments on an open d shell can be several times too narrow.", "r²SCAN+rVV10 can choose the wrong magnetic order, or give one to a crystal that really has none."], "caution": "The crystal's structure or ground state is in some doubt; see the notes after the results.", "structure": {"cell": {"a": 7.05, "b": 14.393, "c": 6.468, "beta": 106.11}, "sites": [["Rb", "4e", 0, 0.2494, 0.25], ["K", "4e", 0, 0.5981, 0.25], ["Cr", "4e", 0, 0.9581, 0.25], ["S", "4e", 0, 0.8053, 0.25], ["S", "8f", 0.2042, 0.0429, 0.5048]], "relaxed_in": "r²SCAN+rVV10", "starting_structure": "a calculated one from the Alexandria database"}, "values": {"mean_charges_e": {"Rb": 0.82, "K": 0.81, "Cr": 1.43, "S": -1.02}, "charges_of_unlike_sites_e": {"S1": -1.08, "S2": -0.98}, "mean_basin_volumes_Å3": {"Rb": 28.9, "K": 21.0, "Cr": 10.1, "S": 32.5}}, "ground_state": {"method": "r²SCAN+rVV10", "program": "our DFT code", "energy_above_hull_meV_per_atom": 78, "magnetic_order": "ferromagnetic", "kind_of_order_is_decided_in_this_method": false}, "notes_on_the_results": {"notes": ["The remaining notes are on the crystal's structure and ground state.", "The magnetic order is undecided, since the lowest states are too close to rank with confidence.", "The gap depends on the order: in r²SCAN+rVV10 and on the same k-points, another state, with opposed spins and no net moment, has a gap that is 0.07 eV wider."]}, "run_times": {"this_property": ["Our DFT code, r²SCAN+rVV10 single point with Bader charges (12 atoms, 160 k-points, spin-polarised): 23 s on 16 vCPUs (AMD EPYC)."]}}